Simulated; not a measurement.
{"formula": "Rb2TbErTe4", "space_group": "P2/m", "property": "orbital make-up of the electronic states", "method": {"name": "r²SCAN+rVV10, with Löwdin's projections of the states", "program": "our DFT code", "known_error": "In our tests on 61 crystals, our DFT code and VASP agreed within 0.05 eV on a centre and 1 point on a share nine times in ten, but another choice of orbitals often changes a share by 10 to 60% of itself, and typically moves a centre by 0.1 eV, or by 0.3 for an early metal's d and 0.7 for a metal's p."}, "notes": ["Our DFT code projects the states on free atoms' orbitals, made orthogonal by Löwdin's method, and our own script averages over energy, so counts and shares are approximate.", "A shell's centre is the mean energy of the middle 80% of its filled states, over all its element's atoms, and its marks are the means around their 10% and 90% points. Its count includes its share of the bonds, so a formally empty shell has one too.", "Energies are from the valence-band top, and states are counted down to −17 eV. A shell may have gaps between its marks, so its centre is a mean and needn't be a level. Weight in a distant band can pull a mark far out, and the centre too.", "The shares of the highest filled and the lowest empty state are means over any states that are degenerate with them. Those within 0.3 eV can differ, since a flatter band nearby can outweigh that state.", "The rest of the states lies in shells that aren't named, such as most elements' outer s, or in no orbital, as between the atoms. Most metals' empty p shells aren't projected on, so their neighbours' counts and shares take in part of that weight.", "The d shells of Tb and Er are wide enough to take in part of the neighbours' states, so their weight in the filled states can be too high.", "These states are calculated without spin–orbit coupling, which would split Rb 4p and Te 5p.", "The remaining notes are on the crystal's structure and ground state.", "Tb and Er are calculated as trivalent, with their 4f electrons held in the core, so those moments and levels are left out. Their PAW files are pslibrary's, regenerated with an added f projector that was set by agreement with VASP.", "The ground state leaves out spin–orbit coupling, which may narrow its gap.", "The gap in r²SCAN+rVV10 is typically 20 to 30% too narrow, by our tests."], "values": {"filled_shells": {"Rb 4p": {"electrons_per_atom": 6.0, "centre_eV": -11.24, "lower_mark_eV": -11.4, "upper_mark_eV": -10.7}, "Tb 5d": {"electrons_per_atom": 1.8, "centre_eV": null, "lower_mark_eV": null, "upper_mark_eV": -1.2}, "Er 5d": {"electrons_per_atom": 1.8, "centre_eV": null, "lower_mark_eV": null, "upper_mark_eV": -1.2}, "Te 5s": {"electrons_per_atom": 1.7, "centre_eV": -10.11, "lower_mark_eV": -10.9, "upper_mark_eV": -9.6}, "Te 5p": {"electrons_per_atom": 4.8, "centre_eV": -1.72, "lower_mark_eV": -2.9, "upper_mark_eV": -0.7}}, "shares_within_0.3_eV_of_the_valence_band_top_percent": {"Te 5p": 95, "Tb 5d": 2, "Er 5d": 2, "the rest": 2}, "shares_within_0.3_eV_of_the_conduction_band_bottom_percent": {"Tb 5d": 42, "Er 5d": 34, "Te 5p": 7, "the rest": 17}, "shares_of_the_highest_filled_state_percent": {"Te 5p": 99, "the rest": 1}, "shares_of_the_lowest_empty_state_percent": {"Tb 5d": 38, "Er 5d": 38, "Te 5p": 5, "the rest": 18}}, "structure": {"cell": {"a": 7.74, "b": 4.468, "c": 8.819, "beta": 107.01}, "sites": [["Rb", "1a", 0, 0, 0], ["Rb", "1e", 0.5, 0.5, 0], ["Tb", "1f", 0, 0.5, 0.5], ["Er", "1g", 0.5, 0, 0.5], ["Te", "2m", 0.2367, 0, 0.7018], ["Te", "2n", 0.2692, 0.5, 0.2995]], "relaxed_in": "r²SCAN+rVV10", "starting_structure": "a calculated one from the Alexandria database"}, "ground_state": {"method": "r²SCAN+rVV10", "program": "our DFT code", "energy_above_hull_meV_per_atom": 0, "magnetic_order_without_4f_moments": "none"}, "notes_on_the_results": {"notes": ["Part of Tb 5d lies far down, among the s bands, which pull its lower mark down to −8.7 eV, and can pull its centre too, which comes out at −2.46 eV, so neither is given as a value.", "Part of Er 5d lies far down, among the s bands, which pull its lower mark down to −9.1 eV, and can pull its centre too, which comes out at −2.54 eV, so neither is given as a value.", "The highest energy at which Rb 4p holds most of the states is −11.09 eV, and the next band begins 0.20 eV above that."]}, "run_times": {"this_property": ["Our DFT code, r²SCAN+rVV10 single point with density of states (8 atoms, 72 k-points, 728-point k-mesh for the density of states): 23 s on 16 vCPUs (AMD EPYC)."]}}